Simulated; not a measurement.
{"formula": "CaAl2C2", "space_group": "P-3m1", "property": "pair of antisites", "of": {"defect": "Al and Ca on each other's sites", "charge": 0}, "method": {"name": "r²SCAN supercell, relaxed in a fixed cell", "program": "dft", "known_error": "It wasn't checked against measurement; in our tests larger cells changed it by up to 0.52 eV, and may change it by more where the two atoms aren't neighbours or leave their sites."}, "notes": ["Two nearby atoms of unlike elements, from among Al and Ca, were exchanged in a supercell of 90 atoms that repeats every 10.4 Å, and all atoms were relaxed in the fixed cell.", "Only the neutral defect was calculated, though in a crystal with a gap a charged one may cost less.", "The remaining notes are on the crystal's structure and ground state.", "The gap in r²SCAN is typically 20 to 30% too narrow, by our tests."], "values": {"energy_to_exchange_two_nearby_atoms_eV": 5.55}, "structure": {"cell": {"a": 3.461, "c": 6.248}, "sites": [["Ca", "1a", 0, 0, 0], ["Al", "2d", "1/3", "2/3", 0.3651], ["C", "2d", "1/3", "2/3", 0.7108]], "relaxed_in": "r²SCAN", "starting_structure": "a calculated one from the Open Quantum Materials Database"}, "ground_state": {"method": "r²SCAN", "program": "dft", "energy_above_hull_meV_per_atom": 0, "magnetic_order": "none"}, "notes_on_the_results": {"notes": ["The pair is Al–Ca (3.03 Å), whose exchange takes 5.55 eV.", "The mean distance to the atoms that were nearest to each site goes from 2.08 to 2.35 Å with Ca on Al's site (4 C, which end at 2.24 to 2.57 Å) and from 2.69 to 2.75 Å with Al on Ca's site (6 C, which end at 2.12 to 3.43 Å). Those atoms are each site's nearest before the swap, and needn't be so afterwards. The distances that shorten by 0.4 Å or more, to under 3.6 Å, are 3 Al–Al from 3.03 to 2.60 Å and 3 Al–C from 2.69 to 2.12 Å. One Al atom moves by 0.8 Å.", "The crystal's gap in r²SCAN is 1.12 eV, and the swap leaves 2.0 electrons in it, about 0.4 eV above the valence band.", "A learned potential (PET-OMat) gave DFT its first guess. It also pushed the atoms around this pair to look for other minima, and the lowest that it reached in that way led DFT to a higher form. Also relaxed: the same pair from a pushed guess, 0.22 eV higher."]}, "run_times": {"this_property": ["The learned potential PET-OMat, relaxations of a supercell with an antisite pair (90 atoms, 1 defect position): 59 s on 16 vCPUs (AMD EPYC).", "r²SCAN relaxation in a fixed cell, 3 runs (90 atoms, 9 k-points): from 21 s (4 steps) to 26 s (5 steps) on 16 vCPUs (AMD EPYC), summing to 73 s.", "r²SCAN single point, 5 runs (90 atoms): from 27 s (18 k-points) to 48 s (9 k-points, spin-polarised) on 16 vCPUs (AMD EPYC), summing to 2.8 min.", "r²SCAN single point, 2 runs (5 atoms): 6 s (162 k-points) and 8 s (324 k-points) on 4 vCPUs (AMD EPYC).", "Together these used 81 vCPU-minutes.", "Its runs, timed or not, include those on the perfect crystal."]}}